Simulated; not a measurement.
{"formula": "CdC7H2O6·3H2O", "space_group": "P1", "property": "Seebeck coefficient against doping and temperature", "of": {"carriers": "holes"}, "method": {"name": "Boltzmann equation at a constant relaxation time, on r²SCAN's bands with spin–orbit coupling", "program": "The DFT code and BoltzTraP2 26.3.1", "known_error": "In our only tests with gaps over 1 eV in r²SCAN, on three oxides and TiCoSb, whose gaps reach 2.2 eV, it fell short of all 14 measured coefficients, typically by a third."}, "notes": ["BoltzTraP2 interpolated the bands from 163 k-points that symmetry leaves distinct, and misses further points near the edges by about 1 meV.", "Each mass is that of one parabolic band with as many holes and the same conductivity or Seebeck coefficient.", "The values without an axis are for grains of all orientations side by side. In so low a symmetry the axes are the conductivity's principal ones, which are found anew at each doping and temperature.", "While one sign of carrier conducts, the coefficient depends on how the relaxation time changes with energy, and not on its length. The second set of values has scattering in proportion to the density of states, which in doped crystals missed measurements by more, nearly always falling short, and sometimes had the wrong sign.", "Doping only moves the Fermi level in the static crystal's bands, which is crude at 10²¹ per cm³. Phonon drag and polarons are left out, and whether the crystal can be so doped or so heated isn't calculated.", "The remaining notes are on the crystal's structure and ground state.", "The gap in r²SCAN is typically 20 to 30% too narrow, by our tests."], "caution": "Some of these results are doubtful; see the notes after them.", "values": {"net_doping_per_cm3": [1e+18, 1e+19, 1e+20, 1e+21], "seebeck_coefficient_microvolt_per_K": {"300 K": [689, 492, 297, 126], "600 K": [765, 567, 369, 172], "900 K": [802, 604, 405, 207]}, "seebeck_coefficient_with_scattering_by_density_of_states_microvolt_per_K": {"300 K": [608, 410, 216, 47], "600 K": [710, 511, 314, 124], "900 K": [760, 562, 364, 169]}, "seebeck_coefficient_by_axis_microvolt_per_K": {"best conducting": {"300 K": [689, 491, 298, 133], "600 K": [768, 570, 372, 174], "900 K": [798, 600, 401, 201]}, "second": {"300 K": [686, 488, 293, 110], "600 K": [757, 559, 361, 167], "900 K": [809, 610, 413, 219]}, "third": {"300 K": [710, 511, 316, 136], "600 K": [772, 573, 375, 176], "900 K": [806, 608, 409, 211]}}, "conductivity_over_relaxation_time_1e18_per_ohm_m_s": {"300 K": [0.0069, 0.068, 0.66, 4.9], "600 K": [0.0036, 0.036, 0.35, 3.0], "900 K": [0.0024, 0.024, 0.23, 2.1]}, "conductivity_over_relaxation_time_by_axis_1e18_per_ohm_m_s": {"best conducting": {"300 K": [0.013, 0.13, 1.2, 9.3], "600 K": [0.0067, 0.067, 0.66, 5.7], "900 K": [0.0045, 0.045, 0.44, 4.0]}, "second": {"300 K": [0.0067, 0.067, 0.64, 4.4], "600 K": [0.0033, 0.033, 0.32, 2.6], "900 K": [0.0022, 0.022, 0.21, 1.9]}, "third": {"300 K": [0.0013, 0.013, 0.13, 1.0], "600 K": [0.00075, 0.0075, 0.074, 0.64], "900 K": [0.00051, 0.0051, 0.05, 0.45]}}, "fermi_level_below_the_valence_band_top_eV": {"300 K": [-0.15, -0.09, -0.03, 0.05], "600 K": [-0.37, -0.25, -0.13, 0.0], "900 K": [-0.6, -0.42, -0.24, -0.06]}, "conductivity_mass_in_electron_masses": {"300 K": [4.1, 4.1, 4.3, 5.8], "600 K": [7.9, 7.9, 8.0, 9.4], "900 K": [12, 12, 12, 13]}, "seebeck_mass_in_electron_masses": {"300 K": [4.6, 4.6, 4.6, 4.8], "600 K": [4.1, 4.1, 4.1, 3.8], "900 K": [3.6, 3.6, 3.6, 3.4]}, "highest_power_factor_over_relaxation_time_1e10_W_per_m_K2_s": {"300 K": 8.6, "600 K": 9.1, "900 K": 9.0}, "doping_at_that_power_factor_per_cm3": {"300 K": 5e+20, "600 K": 8e+20, "900 K": 1e+21}, "seebeck_coefficient_at_that_power_factor_microvolt_per_K": {"300 K": 168, "600 K": 195, "900 K": 207}, "gap_of_these_bands_eV": 3.21}, "structure": {"cell": {"a": 5.35, "b": 6.273, "c": 8.14, "alpha": 97.94, "beta": 105.17, "gamma": 110.21}, "sites": [["Cd", "1a", -0.007, -0.0023, -0.0055], ["H", "1a", 0.0272, 0.4537, 0.5023], ["H", "1a", 0.0797, 0.4461, 0.9478], ["H", "1a", 0.3439, 0.1763, 0.7416], ["H", "1a", 0.3877, 0.1772, 0.559], ["H", "1a", 0.3712, 0.755, 0.8259], ["H", "1a", 0.4959, 0.5662, 0.7884], ["H", "1a", 0.6671, 0.9651, 0.5878], ["H", "1a", 0.7989, 0.292, 0.7973], ["C", "1a", 0.2953, 0.8219, 0.2544], ["C", "1a", 0.5007, 0.724, 0.3416], ["C", "1a", 0.6772, 0.8168, 0.5097], ["C", "1a", 0.6815, 0.2567, 0.1595], ["C", "1a", 0.6944, 0.4524, 0.2962], ["C", "1a", 0.8804, 0.5347, 0.4622], ["C", "1a", 0.8811, 0.7252, 0.5816], ["O", "1a", 0.0524, 0.8097, 0.7366], ["O", "1a", 0.1384, 0.7182, 0.097], ["O", "1a", 0.3001, 1.0039, 0.3409], ["O", "1a", 0.4566, 0.2694, 0.681], ["O", "1a", 0.4712, 0.1684, 0.0223], ["O", "1a", 0.504, 0.5416, 0.2355], ["O", "1a", 0.5422, 0.7238, 0.8559], ["O", "1a", 0.8911, 0.2033, 0.1984], ["O", "1a", 0.9878, 0.2983, 0.8562]], "relaxed_in": "r²SCAN", "starting_structure": "a measured one from the Crystallography Open Database"}, "ground_state": {"method": "r²SCAN", "program": "dft", "energy_above_hull_meV_per_atom": 148, "magnetic_order": "none"}, "notes_on_the_results": {"notes": ["The bands have a gap of 3.21 eV, against a gap of 3.22 eV without spin–orbit coupling.", "Within 0.3 eV of their top, the valence bands have maxima at Γ (one valley) and at a point near k = (0.43, 0.17, −0.19) (2 valleys, 0.22 eV lower). Here k is in the reciprocal axes of the conventional cell. Valleys with a barrier of under 15 meV between them count as one.", "The highest power factor is sought among the dopings of 10¹⁷ to 10²¹ per cm³ that give the coefficient the carriers' own sign, and leave the Fermi level within 0.5 eV of the gap. At 900 K it is still rising at one of those limits."]}, "run_times": {"this_property": ["r²SCAN+SOC single point with band energies, 2 runs (25 atoms, 48 k-points): 44 s (bands at 86 k-points) and 57 s (bands at 117 k-points) on 16 vCPUs (AMD EPYC).", "BoltzTraP2, band interpolation and Boltzmann transport (25 atoms, 20 bands, 163 irreducible k-points): 6 s on 4 vCPUs (Intel Xeon).", "BoltzTraP2, band interpolation and search for valleys (25 atoms, 20 bands, 163 irreducible k-points): 2 s on 4 vCPUs (Intel Xeon).", "Together these used 27 vCPU-minutes."]}}